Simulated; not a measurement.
{"title": "Later ligand exchange, on amorphous InGaZnO₄ with 6.9 OH per nm²: first ZrCp(NMe₂)₃ binds at O–H and loses NMe₂ as HNMe₂; and in this step the grafted group loses NMe₂ as HNMe₂ to another O–H", "sort": "later ligand exchange", "process": "Steps of this sort occur in a precursor's half-cycle of atomic layer deposition. These molecules and this surface are one of many combinations that were calculated for comparison, and need not be a working process.", "equation": "O–H* + O–Zr(C₅H₅)(NMe₂)₂* → (O)₂Zr(C₅H₅)(NMe₂)* + HNMe₂", "notation": "A star marks what is bound to the surface. The atoms before a grafted atom count the surface's hydrogens that its ligands have taken, and it may be bonded to more. Cp is cyclopentadienyl and NMe₂ is dimethylamido.", "surface": "amorphous InGaZnO₄ with 6.9 OH per nm², carrying the product of O–H* + ZrCp(NMe₂)₃ → O–Zr(C₅H₅)(NMe₂)₂* + HNMe₂. Its Zr atom is bonded to two O of the face's own", "molecules": ["ZrCp(NMe₂)₃, (cyclopentadienyl)tris(dimethylamido)zirconium", "HNMe₂, dimethylamine"], "series": [{"series": "on several surfaces: first ZrCp(NMe₂)₃ binds at X–H and loses NMe₂ as HNMe₂; and in this step the grafted group loses NMe₂ as HNMe₂ to another X–H", "what_changes": "the surface", "here": "amorphous InGaZnO₄ with 6.9 OH per nm²"}, {"series": "on amorphous InGaZnO₄ with 6.9 OH per nm²: first M(C₅H₅)(NMe₂)₃ binds at O–H and loses NMe₂ as HNMe₂; and in this step the grafted group loses NMe₂ as HNMe₂ to another O–H", "what_changes": "the central atom M", "here": "Zr"}, {"series": "on amorphous InGaZnO₄ with 6.9 OH per nm²: first a precursor of Zr binds at O–H and loses NMe₂ as HNMe₂; and in this step the grafted group loses NMe₂ as HNMe₂ to another O–H", "what_changes": "the rest of the precursor", "here": "ZrCp(NMe₂)₃"}, {"series": "on amorphous InGaZnO₄ with 6.9 OH per nm²: ZrCp(NMe₂)₃ loses one NMe₂ after another, the first as it arrives from the gas", "what_changes": "the number of ligands already lost", "here": 1}], "method": {"slab": "The slab was cut from a glass that the learned potential PET-MAD-S 1.6 quenched from the melt, and that r²SCAN+rVV10 relaxed to zero stress. Its lower part is held, and carries three split water molecules. That potential placed the water, and annealed the slab, and r²SCAN+rVV10 then chose among several forms. This is one patch of 1.2 nm² of one glass, whose sites differ from each other and from other patches'. For this record DFT relaxed all but the 49 held atoms of the slab's 133 (Ga₁₂In₁₂Zn₁₂ZrC₉H₃₀N₂O₅₅), in a periodic cell of 10.83 by 10.76 Å at 88° (1.16 nm²) that is 30 Å high.", "dft": "Plane-wave PAW DFT in our DFT code, with a cutoff of 540 eV (around which the plane waves fade out), the Γ point alone, Gaussian smearing of 0.01 eV and a dipole correction. Each gas is one molecule in a box, at the same cutoff. Structures were converged on r²SCAN+rVV10's own forces, to 0.03 eV/Å unless a doubt says otherwise, by our optimiser, in which a learned potential only chooses the next point. Each energy is then a single point with a search for lower electronic states, magnetic ones included. The values in HSE06-D3(BJ), rev-vdW-DF2 and RPBE are such single points on r²SCAN+rVV10's structures, and not those methods' own minima or saddles. RPBE has no dispersion term, so can put a state that dispersion binds, as it does a large adsorbed molecule, far too high.", "search": "Paths were searched with the potential PET-MAD (PET-MAD-S 1.6, learned from r²SCAN without spin), with D3(BJ) added. From 28 choices of reacting atoms it relaxed 218 poses with the bonds half made, tried to climb from 34 of them to saddles, and drove the bonds from 20 other starts, and found 33 paths, repeats included. The choices were of these sorts: at an OH bonded to one Ga and one In, with that group's own hydrogen; at an OH bonded to one Ga, with that group's own hydrogen; at an OH bonded to two Zn, with that group's own hydrogen; at an OH bonded to one In and one Zn, with that group's own hydrogen; at an OH bonded to one In and one Zn, with the proton of a neighbour, an OH bonded to two Zn; at an OH bonded to one Ga, with the proton of a neighbour, an OH bonded to one Ga and one In; at an OH bonded to two Zn, with the proton of a neighbour, an OH bonded to one In and one Zn; at an O atom bonded to three Ga, with the proton of a neighbour, an OH bonded to one Ga; and 6 more. A second learned potential made 192 further searches for saddles. The path that is given began as the second potential's proposal. 8 of the lowest paths were then tried in DFT. The record gives one that runs downhill from the gas if there is one, and otherwise the lowest, preferring those without side reactions. Each saddle has a negative curvature in DFT, and was followed down on both sides. A lower path, or another reaction altogether, may exist.", "zero_point_terms": "They are harmonic, from the vibrations of 15 atoms at and around the reacting bonds, with all the others held. Each is for r²SCAN+rVV10's own states, and needn't suit a method whose value is between others."}, "known_errors": ["This sort of step missed our check against measurements. Against 4 measured apparent activation energies, of silanes with silica's OH and of water with Al–CH₃, with zero-point terms added, r²SCAN+rVV10 was off by 0.27 eV on average (31% of their mean size), and too low in 2. On the same structures the error was 0.26 eV (30%) in HSE06-D3(BJ), 0.28 eV (33%) in rev-vdW-DF2, 0.48 eV (56%) in RPBE. Of 5 differences over 0.3 eV between those cases, r²SCAN+rVV10 had the right sign in 3, and was off by 0.45 eV (55%) on average. One reference was measured in supercritical CO₂, and one is our slope through two measured rates. No barrier of a metal precursor, or on a nitride, was checked. As a rough test of energies, one molecule's ligand exchanges in r²SCAN+rVV10 released this share of a whole cycle's measured heat, which includes the film's condensation: 72% for Al₂O₃.", "In 97 random steps of this kind, searched with one potential, a second search with twice the tries found a path more than 0.1 eV lower, or one with no barrier, in 16, where barriers averaged 0.9 eV. Three slower ones hadn't ended, and neither search can find a mechanism that wasn't among its routes.", "On our structures, mostly of non-metals, VASP's single points repeated 133 of r²SCAN+rVV10's barriers to 0.008 eV on average (1% of their mean size), and 159 reaction energies to 0.012 eV (1%). A finer k-mesh moved such values by under 0.01 eV on average (under 1%), and by 0.17 eV at most.", "Energies are electronic ones, extrapolated to no smearing, with no zero-point, thermal or entropy terms and no spin–orbit coupling. They hold for this slab and coverage, and the slab's size wasn't varied for this case."], "doubts": ["Some of these results are doubtful; see the notes after them."], "reacting_bonds": {"site_and_mechanism": "at an OH bonded to one Ga, with that group's own hydrogen", "bonds_to_form": ["H101–N126", "Zr105–O66"], "bonds_to_break": ["O66–H101"], "bonds_free_to_break_or_stay": ["Ga81–N126", "Zr105–N126"]}, "outcome": "One saddle was found on the path. The path's largest rise is from the surface before the step to the products apart.", "values": [{"quantity": "barrier", "definition": "The energy of the saddle less that of the surface before the step. The path itself starts 0.69 eV above the latter, and no barrier between those two was calculated.", "eV": {"r²SCAN+rVV10": 0.74, "HSE06-D3(BJ)": 0.82, "rev-vdW-DF2": 0.82, "RPBE": 1.32}, "agreement": "The slab's 3 methods with dispersion span 0.08 eV, or 11% of r²SCAN+rVV10's value.", "zero_point_term_to_add_eV": {"r²SCAN+rVV10": -0.11}}, {"quantity": "reverse barrier", "definition": "The energy of the saddle less that of the path's end.", "eV": {"r²SCAN+rVV10": 0.61, "HSE06-D3(BJ)": 0.58, "rev-vdW-DF2": 0.57, "RPBE": 0.56}, "agreement": "The slab's 3 methods with dispersion span 0.04 eV, or 7% of r²SCAN+rVV10's value.", "zero_point_term_to_add_eV": {"r²SCAN+rVV10": -0.17}}, {"quantity": "largest rise", "definition": "Each method's own largest rise from one state to a later one, between the reactants and the products, among the states that it calculated. In r²SCAN+rVV10 it's from the surface before the step to the products apart.", "eV": {"r²SCAN+rVV10": 1.56, "HSE06-D3(BJ)": 1.56, "rev-vdW-DF2": 1.43, "RPBE": 1.32}, "agreement": "The slab's 3 methods with dispersion span 0.13 eV, or 8% of r²SCAN+rVV10's value.", "zero_point_term_to_add_eV": {"r²SCAN+rVV10": -0.05}}, {"quantity": "reaction energy", "definition": "The energy of the products apart less that of the surface before the step. It's negative where the step releases energy. The surface after was relaxed from this path's end, and may not be in its lowest form.", "eV": {"r²SCAN+rVV10": 1.56, "HSE06-D3(BJ)": 1.56, "rev-vdW-DF2": 1.43, "RPBE": 0.61}, "agreement": "The slab's 3 methods with dispersion agree on the sign, and span 0.13 eV, or 8% of r²SCAN+rVV10's value. RPBE, without dispersion, has the same sign as r²SCAN+rVV10.", "zero_point_term_to_add_eV": {"r²SCAN+rVV10": -0.05}}, {"quantity": "reaction energy to the lowest product found", "definition": "The same equation's energy, to the lowest product of a separate search over sites and conformers, which a learned potential proposed and DFT relaxed. No path to that product was calculated. This case's series take this value. Its route or site, before it relaxed: at an OH bonded to one Ga, with the proton of a neighbour, an OH bonded to one Ga and one In. In it O66 is bonded to Zr105 and Ga70; O76 is bonded to H101, Ga65 and In63; H101 is bonded to O76.", "eV": {"r²SCAN+rVV10": 0.9, "HSE06-D3(BJ)": 0.9, "rev-vdW-DF2": 0.83, "RPBE": 0.16}, "agreement": "The slab's 3 methods with dispersion agree on the sign, and span 0.07 eV, or 8% of r²SCAN+rVV10's value. RPBE, without dispersion, has the same sign as r²SCAN+rVV10."}, {"quantity": "reaction energy before anything leaves", "definition": "The energy of the path's end less that of the surface before the step.", "eV": {"r²SCAN+rVV10": 0.14, "HSE06-D3(BJ)": 0.25, "rev-vdW-DF2": 0.25, "RPBE": 0.76}, "agreement": "The slab's 3 methods with dispersion agree on the sign, and span 0.11 eV, or 79% of r²SCAN+rVV10's value. RPBE, without dispersion, has the same sign as r²SCAN+rVV10.", "zero_point_term_to_add_eV": {"r²SCAN+rVV10": 0.07}}, {"quantity": "desorption energy of what leaves", "definition": "The energy of the products apart less that of the path's end. It includes the surface's relaxation afterwards, and no barrier to it was searched for.", "eV": {"r²SCAN+rVV10": 1.43, "HSE06-D3(BJ)": 1.31, "rev-vdW-DF2": 1.18, "RPBE": -0.15}, "agreement": "The slab's 3 methods with dispersion agree on the sign, and span 0.25 eV, or 17% of r²SCAN+rVV10's value. RPBE, without dispersion, has the opposite sign to r²SCAN+rVV10.", "zero_point_term_to_add_eV": {"r²SCAN+rVV10": -0.12}}], "rate_constants": {"about": "log₁₀ of rates in s⁻¹ over one saddle at one site, by harmonic transition-state theory. Each takes its method's energies, and r²SCAN+rVV10's quantum vibrations of the atoms that the zero-point terms cover, with those under 50 cm⁻¹ raised to that. The spread is that of the methods with dispersion. It isn't the whole error, since tunnelling, other paths, anharmonic motion and the other atoms' entropy are left out. None is given where a barrier is too low for the theory, or from a molecule that the method binds by under 3kT. They haven't been checked against measurements, and aren't rates of growth or etching.", "tables": [{"of": "From the surface before the step over the saddle. The products lie above this saddle, so the whole step can be far slower.", "rates": [{"celsius": 100, "log10_per_second": {"r²SCAN+rVV10": 3.8, "HSE06-D3(BJ)": 2.8, "rev-vdW-DF2": 2.8, "RPBE": -4.0}, "spread_in_decades": 1.0}, {"celsius": 200, "log10_per_second": {"r²SCAN+rVV10": 5.7, "HSE06-D3(BJ)": 4.8, "rev-vdW-DF2": 4.8, "RPBE": -0.5}, "spread_in_decades": 0.9}, {"celsius": 300, "log10_per_second": {"r²SCAN+rVV10": 6.9, "HSE06-D3(BJ)": 6.1, "rev-vdW-DF2": 6.2, "RPBE": 1.8}, "spread_in_decades": 0.8}, {"celsius": 400, "log10_per_second": {"r²SCAN+rVV10": 7.7, "HSE06-D3(BJ)": 7.1, "rev-vdW-DF2": 7.1, "RPBE": 3.4}, "spread_in_decades": 0.6}]}, {"of": "Backwards from the path's end over the saddle. The molecule can desorb instead, so this doesn't rank gases by how readily they react.", "rates": [{"celsius": 100, "log10_per_second": {"r²SCAN+rVV10": 6.8, "HSE06-D3(BJ)": 7.2, "rev-vdW-DF2": 7.3, "RPBE": null}, "spread_in_decades": 0.5}, {"celsius": 200, "log10_per_second": {"r²SCAN+rVV10": 8.1, "HSE06-D3(BJ)": 8.4, "rev-vdW-DF2": 8.5, "RPBE": null}, "spread_in_decades": 0.4}, {"celsius": 300, "log10_per_second": {"r²SCAN+rVV10": 9.0, "HSE06-D3(BJ)": 9.2, "rev-vdW-DF2": 9.3, "RPBE": null}, "spread_in_decades": 0.3}, {"celsius": 400, "log10_per_second": {"r²SCAN+rVV10": 9.6, "HSE06-D3(BJ)": 9.8, "rev-vdW-DF2": 9.8, "RPBE": null}, "spread_in_decades": 0.2}]}]}, "states": {"about": "All of these are r²SCAN+rVV10's, unless a key names another method. An atom's number is its place in the cell, and a bonded neighbour is any atom within about 1.3 times the sum of the covalent radii, which at a saddle can be a mere contact. Energies count from the surface before the step, with any arriving gas far away. An imaginary wavenumber is from DFT's curvature along a direction that the optimiser's model gave, so its size is a lower limit. A slab's gap and edges are those of the whole thin slab at its k-points, surface states and underside included, so they aren't the material's own. Where a molecule has no bound empty level, its LUMO is a state of its box. The dipole is the whole cell's, and is positive where its positive end is on top.", "in_order": [{"state": "the surface before the step", "is": "a minimum", "energy_eV": 0.0, "lengths_Å": {"H101–N126": 3.87, "Zr105–O66": 4.87, "O66–H101": 0.97, "Ga81–N126": 1.96, "Zr105–N126": 2.43}, "bonded_neighbours_Å": {"O66": "H101 0.97, Ga81 1.83", "Ga81": "O66 1.83, O67 1.85, O79 1.89, N126 1.96", "H101": "O66 0.97", "Zr105": "N117 2.06, N126 2.43, O82 2.09, O69 2.11, C108 2.57, C107 2.58, C106 2.60, C110 2.60, C109 2.60", "N126": "C125 1.48, C127 1.48, Ga81 1.96, Zr105 2.43"}, "bader_charges_e": {"O66": -1.26, "Ga81": 1.89, "H101": 0.57, "Zr105": 2.4, "N126": -1.23}, "gap_eV": {"r²SCAN+rVV10": 1.17, "HSE06-D3(BJ)": 2.04}, "band_edges_from_the_vacuum_eV": {"r²SCAN+rVV10": {"highest_filled": -4.84, "lowest_empty": -3.67}, "HSE06-D3(BJ)": {"highest_filled": -5.39, "lowest_empty": -3.35}}, "dipole_e_Å": -0.15}, {"state": "the path's start", "is": "a minimum", "energy_eV": 0.69, "lengths_Å": {"H101–N126": 1.69, "Zr105–O66": 2.16, "O66–H101": 1.01, "Ga81–N126": 1.89, "Zr105–N126": 3.83}, "other_bonds_since_the_reactants": "Ga57–O79, O66–Ga70 and O69–Ga81 formed, and O66–Ga81 parted"}, {"state": "the saddle", "is": "a saddle", "energy_eV": 0.74, "lengths_Å": {"H101–N126": 1.35, "Zr105–O66": 2.09, "O66–H101": 1.17, "Ga81–N126": 1.92, "Zr105–N126": 3.75}, "angles_deg": {"O66–H101–N126": 153, "Ga81–N126–H101": 83, "Zr105–N126–H101": 40, "H101–O66–Zr105": 119, "N126–Zr105–O66": 38}, "imaginary_wavenumber_per_cm": 769, "bonded_neighbours_Å": {"O66": "H101 1.17, Ga70 2.02, Zr105 2.09", "Ga81": "O67 1.82, O79 1.86, O69 1.92, N126 1.92", "H101": "O66 1.17, N126 1.35", "Zr105": "O82 2.02, O66 2.09, O69 2.48, N117 2.09, C110 2.54, C106 2.55, C109 2.57, C107 2.59, C108 2.60", "N126": "H101 1.35, C125 1.46, C127 1.47, Ga81 1.92"}, "bader_charges_e": {"O66": -1.31, "Ga81": 1.86, "H101": 0.57, "Zr105": 2.43, "N126": -1.22}, "gap_eV": {"r²SCAN+rVV10": 1.35, "HSE06-D3(BJ)": 2.26}, "dipole_e_Å": 0.12, "other_bonds_since_the_reactants": "Ga57–O79, O66–Ga70 and O69–Ga81 formed, and O66–Ga81 parted"}, {"state": "the path's end", "is": "a minimum", "energy_eV": 0.14, "lengths_Å": {"H101–N126": 1.02, "Zr105–O66": 2.05, "O66–H101": 2.1, "Ga81–N126": 2.09, "Zr105–N126": 4.05}, "bonded_neighbours_Å": {"O66": "Ga81 2.00, Ga70 2.01, Zr105 2.05", "Ga81": "O67 1.86, O79 1.90, O69 1.96, O66 2.00, N126 2.09", "H101": "N126 1.02", "Zr105": "O82 2.04, O66 2.05, O69 2.36, N117 2.10, C110 2.54, C106 2.56, C109 2.57, C108 2.58, C107 2.58", "N126": "H101 1.02, C125 1.47, C127 1.48, Ga81 2.09"}, "bader_charges_e": {"O66": -1.32, "Ga81": 1.91, "H101": 0.42, "Zr105": 2.43, "N126": -1.11}, "gap_eV": {"r²SCAN+rVV10": 1.35, "HSE06-D3(BJ)": 2.26}, "dipole_e_Å": 0.15, "other_bonds_since_the_reactants": "Ga57–O79, O66–Ga70 and O69–Ga81 formed"}, {"state": "the surface after the step", "is": "a minimum", "lengths_Å": {"Zr105–O66": 2.12}, "bonded_neighbours_Å": {"O66": "Ga81 1.84, Ga70 2.16, Zr105 2.12", "Ga81": "O67 1.79, O66 1.84, O79 1.87, O69 1.93", "Zr105": "O82 2.06, O66 2.12, O69 2.37, N117 2.08, C110 2.53, C106 2.55, C108 2.56, C109 2.56, C107 2.56"}, "bader_charges_e": {"O66": -1.29, "Ga81": 1.89, "Zr105": 2.42}, "gap_eV": {"r²SCAN+rVV10": 1.31, "HSE06-D3(BJ)": 2.2}, "band_edges_from_the_vacuum_eV": {"r²SCAN+rVV10": {"highest_filled": -4.82, "lowest_empty": -3.51}, "HSE06-D3(BJ)": {"highest_filled": -5.37, "lowest_empty": -3.17}}, "dipole_e_Å": 0.0, "other_bonds_since_the_reactants": "Ga57–O79, O66–Ga70 and O69–Ga81 formed"}, {"state": "the leaving gas", "is": "a molecule of C₂H₇N", "lengths_Å": {"H101–N126": 1.01}, "bonded_neighbours_Å": {"H101": "N126 1.01", "N126": "H101 1.01, C125 1.45, C127 1.45"}, "bader_charges_e": {"H101": 0.34, "N126": -1.03}, "homo_lumo_gap_eV": {"r²SCAN+rVV10": 5.15, "HSE06-D3(BJ)": 5.61}}]}, "structures": {"about": "Positions in Å of the reacting groups and the atoms that hold them, with the vacuum along +z. The slab is periodic in its plane, so two bonded atoms may be printed a cell apart. The minima and saddles are r²SCAN+rVV10's.", "the path's start": "O66 8.46 3.97 17.19; O67 8.40 8.01 15.30; O69 10.02 6.43 16.84; Ga70 8.48 3.35 15.24; O79 9.16 5.11 14.84; Ga81 8.29 6.31 15.98; H101 7.58 4.47 17.25; Zr105 10.11 4.63 18.42; C125 5.46 6.17 16.49; N126 6.78 5.94 17.06; C127 6.87 6.53 18.39; H128 4.70 5.67 17.12; H129 5.39 5.78 15.47; H130 5.19 7.23 16.47; H131 6.63 7.61 18.39; H132 6.17 6.03 19.07; H133 7.88 6.42 18.80", "the saddle": "O66 8.42 4.04 17.19; O67 8.40 8.05 15.34; O69 10.07 6.45 16.83; Ga70 8.47 3.36 15.29; O79 9.18 5.11 14.84; Ga81 8.36 6.34 15.97; H101 7.47 4.73 17.21; Zr105 10.05 4.53 18.40; C125 5.51 6.05 16.46; N126 6.84 5.91 17.06; C127 6.88 6.58 18.37; H128 4.78 5.55 17.10; H129 5.49 5.63 15.45; H130 5.22 7.10 16.39; H131 6.59 7.63 18.28; H132 6.19 6.08 19.06; H133 7.89 6.53 18.78", "the path's end": "O66 8.45 4.35 17.02; O67 8.24 7.93 15.66; O69 10.12 6.44 16.83; Ga70 8.48 3.41 15.24; O79 9.20 5.19 14.74; Ga81 8.32 6.14 16.13; H101 6.45 4.95 17.10; Zr105 10.00 4.62 18.34; C125 5.18 6.38 16.32; N126 6.42 5.97 17.00; C127 6.51 6.57 18.34; H128 4.31 6.07 16.91; H129 5.13 5.96 15.32; H130 5.16 7.46 16.27; H131 6.48 7.66 18.24; H132 5.66 6.26 18.96; H133 7.44 6.28 18.83"}, "notes_on_the_results": {"doubts": ["The path's start lies 0.69 eV above the surface before the step. No path up to it was converged, so a higher saddle may lie there.", "The path starts where Zr105–N126 parted already. No path up to there was converged, so a higher saddle may come first.", "The step draws O82 and O66, which are to hold Zr105, from 5.7 to 3.3 Å apart. Its energies include any strain of that, and may be far lower at a closer pair.", "This path's product lies 0.7 eV above the lowest that was found in r²SCAN+rVV10, so the rise to it is this path's alone, and the step's may be far lower."]}, "run_times": ["search for the lowest product with the learned potential PET-MAD and D3(BJ), 2 runs (133 to 143 atoms): 923 to 1,182 s each on 16 vCPUs (AMD EPYC).", "first guesses at the step's saddles with the learned potential PET-MAD and D3(BJ), 2 runs (133 to 143 atoms): 730 to 986 s each on 16 vCPUs (AMD EPYC).", "relaxations with a learned potential, and not DFT, 2 runs (123 to 133 atoms): 17 to 54 s each on one shared H100.", "checks of the proposed structures with the learned potential PET-MAD and D3(BJ), 3 runs (133 to 143 atoms): 83 to 327 s each on 8 vCPUs (AMD EPYC).", "r²SCAN+rVV10 relaxation in our DFT code, with the learned potential PET-MAD choosing the steps, 11 runs (105 to 133 atoms): 51 to 468 s each on 16 vCPUs (AMD EPYC, Intel Xeon).", "r²SCAN+rVV10 single point in our DFT code, with a search for lower electronic states, 16 runs (105 to 133 atoms): 77 to 467 s each on 16 vCPUs (AMD EPYC, AMD EPYC 9755, Intel Xeon).", "r²SCAN+rVV10 relaxation of a molecule in our DFT code, with the learned potential PET-MAD choosing the steps (38 atoms): 38 s on 16 vCPUs (AMD EPYC).", "r²SCAN+rVV10 single point of a molecule in our DFT code, with a search for lower electronic states (38 atoms): 39 s on 16 vCPUs (AMD EPYC).", "search for the step's paths with the learned potential PET-MAD and D3(BJ) (133 atoms): 10,589 s on 16 vCPUs (AMD EPYC).", "searches for saddles and their ends with a learned potential, and not DFT, 3 runs (133 atoms): 40 to 493 s each on one shared H100.", "turning groups about their bonds, with no energies: 3 s on 4 vCPUs (AMD EPYC).", "r²SCAN+rVV10 search for saddles and their ends in our DFT code, with the learned potential PET-MAD choosing the steps (133 atoms): 4,674 s on 16 vCPUs (AMD EPYC).", "r²SCAN+rVV10 relaxation of a molecule in our DFT code, with the learned potential PET-MAD choosing the steps, 2 runs (10 atoms): 24 s each on 8 vCPUs (AMD EPYC).", "r²SCAN+rVV10 single point of a molecule in our DFT code, with a search for lower electronic states, 2 runs (10 atoms): 23 to 69 s each on 8 vCPUs (AMD EPYC, Intel Xeon).", "rev-vdW-DF2 single point in our DFT code, with a search for lower electronic states, 2 runs (123 to 133 atoms): 47 to 135 s each on 16 vCPUs (AMD EPYC).", "RPBE single point in our DFT code, with a search for lower electronic states, 2 runs (123 to 133 atoms): 46 to 58 s each on 16 vCPUs (AMD EPYC).", "HSE06-D3(BJ) single point in our DFT code, with a search for lower electronic states, 2 runs (123 to 133 atoms): 27 to 34 s each on one H100.", "ωB97M-V single point in our DFT code, with a search for lower electronic states (123 atoms): 38 s on one H100.", "rev-vdW-DF2 single point of a molecule in our DFT code, with a search for lower electronic states (10 atoms): 27 s on 8 vCPUs (AMD EPYC).", "RPBE single point of a molecule in our DFT code, with a search for lower electronic states (10 atoms): 12 s on 8 vCPUs (AMD EPYC).", "HSE06-D3(BJ) single point of a molecule in our DFT code, with a search for lower electronic states (10 atoms): 25 s on 8 vCPUs (AMD EPYC).", "rev-vdW-DF2 single points on 3 structures in our DFT code, with a search for lower electronic states (133 atoms): 430 s on 16 vCPUs (Intel Xeon).", "RPBE single points on 3 structures in our DFT code, with a search for lower electronic states (133 atoms): 255 s on 16 vCPUs (AMD EPYC).", "HSE06-D3(BJ) single points on 3 structures in our DFT code, with a search for lower electronic states (133 atoms): 49 s on one H100.", "r²SCAN+rVV10 force constants by finite differences in our DFT code, 4 runs (123 to 133 atoms): 228 to 2,850 s each on 16 vCPUs (AMD EPYC, Intel Xeon, Intel Xeon 6975P-C).", "r²SCAN+rVV10 force constants by finite differences in our DFT code (10 atoms): 280 s on 8 vCPUs (Intel Xeon)."]}